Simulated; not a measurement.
{"formula": "RbVF4·2H2O", "space_group": "C2/c", "property": "surface energy and band edges", "of": {"face": "(1 1 -1)", "termination": "Rb, with H at 0.37 Å beneath it as cut"}, "method": {"name": "r²SCAN+U (U = 1 eV on V) on a slab, with HSE06 for the band edges that are marked so", "program": "dft", "known_error": "Magnets with a gap are untested, and on ten faces of other crystals ionisation energies were on average 0.8 eV too low in r²SCAN and 0.4 eV off in HSE06, and up to 1.7 and 1.1 too low. No slab in those tests had a U."}, "notes": ["The slab was started in the crystal's magnetic order, and no other was tried at the face.", "The band edges are the crystal's own, and leave out the face's states in the gap.", "The moments are sizes, for each element's outermost atoms, however deep those lie. Each is within a sphere whose radius is about 0.4 of its atom's shortest bond, so a change in that bond at the face changes the value by that alone.", "The cut breaks 10.9 Rb–F (3.14 to 3.19 Å) and 7.3 Rb–O (3.05 Å) bonds per nm², besides 3.6 H–F (1.57 Å) contacts, for the two new faces together.", "In the slab's middle, the orbitals that have a U started from the crystal's own filling. Near its faces they went on from a thinner slab's, which had started from that too. The free atoms were slightly shaken. The outer ions' other fillings weren't searched, and one may lie lower.", "The slab is bare and stoichiometric. A learned potential (PET-OMat) chose its cut and starting positions, from which r²SCAN+U relaxed it, with its middle held. A reconstruction may have been missed.", "The remaining notes are on the crystal's structure and ground state.", "In our tests on five chlorides and bromides, the gap in r²SCAN with a U was up to 1.5 eV too narrow. We have tested no fluoride, whose gap may be several eV too narrow.", "r²SCAN+U can choose the wrong magnetic order, or give one to a crystal that really has none."], "caution": "Some of these results are doubtful; see the notes after them.", "structure": {"cell": {"a": 11.961, "b": 6.289, "c": 9.123, "beta": 124.83}, "sites": [["Rb", "4e", 0, 0.2208, 0.25], ["V", "4c", 0.25, 0.25, 0], ["O", "8f", 0.1291, 0.3667, 0.7402], ["H", "8f", 0.0483, 0.2819, 0.6523], ["H", "8f", 0.177, 0.4063, 0.6846], ["F", "8f", 0.0905, 0.1613, 0.9846], ["F", "8f", 0.2388, 0.4733, 0.5787]], "relaxed_in": "r²SCAN+U (U = 1 eV on V)", "starting_structure": "a measured one from the Crystallography Open Database", "slab": {"atoms": 72, "thickness_A": 15.4, "surface_cell": {"a": 6.76, "b": 8.16, "gamma": 84.5}}}, "values": {"surface_energy_J_per_m2": 0.29, "ionisation_energy_eV": 4.48, "electron_affinity_eV": 2.49, "ionisation_energy_hse06_eV": 5.49, "electron_affinity_hse06_eV": 1.76, "gap_at_face_eV": 1.84, "filled_surface_states_above_valence_top_eV": 0.15, "tensile_surface_stress_averaged_over_directions_N_per_m": -0.1, "outer_atoms_move_out_from_slab_middle_A": {"Rb": -0.28}, "moment_within_spheres_of_topmost_atoms_μB": {"V": 1.5}, "their_moment_within_spheres_in_the_crystal_μB": {"V": 1.52}}, "ground_state": {"method": "r²SCAN+U", "program": "dft", "energy_above_hull_meV_per_atom": 0, "magnetic_order": "ferromagnetic", "kind_of_order_is_decided_in_this_method": false}, "notes_on_the_results": {"notes": ["Relaxing moves H atoms by up to 1.1 Å, so the values are of a face that has rearranged, and may no longer end as it was cut.", "In HSE06 the crystal and the slab may have their open shells in different states, so its band edges are less sure.", "The remaining notes are on the crystal's structure and ground state.", "The magnetic order is undecided, since the lowest states are too close to rank with confidence."]}, "run_times": {"this_property": ["The learned potential PET-OMat, first guess at the structure, which DFT may not use (24 atoms): 17 s on 4 vCPUs (AMD EPYC).", "The learned potential PET-OMat, screening and relaxations of candidate slabs, 4 runs: from 2.4 min (at most 96 atoms, 1 face) to 10 min (at most 96 atoms, 12 faces) on 16 vCPUs, summing to 20 min.", "r²SCAN+U relaxation in a fixed cell, 9 runs (spin-polarised): from 27 s (24 atoms, 45 k-points, 5 steps) to 2.9 min (120 atoms, 6 k-points, cell with vacuum, 7 steps) on 16 vCPUs (AMD EPYC), summing to 12 min.", "r²SCAN+U single point, 12 runs (spin-polarised): from 12 s (24 atoms, 60 k-points) to 2.4 min (120 atoms, 12 k-points, cell with vacuum) on 16 vCPUs, summing to 9.6 min.", "r²SCAN+U single point with band energies, 3 runs (spin-polarised, cell with vacuum): from 1.9 min (72 atoms, 9 k-points, bands at 20 k-points) to 3.9 min (120 atoms, 12 k-points, bands at 17 k-points) on 16 vCPUs (AMD EPYC), summing to 9.0 min.", "r²SCAN+U single point with band energies (24 atoms, 30 k-points, bands at 1 k-point, spin-polarised): 16 s on 4 vCPUs (AMD EPYC).", "HSE06 single point with band energies (24 atoms, 30 k-points, bands at 2 k-points, spin-polarised): 57 s on 16 vCPUs (AMD EPYC).", "HSE06 single point, 3 runs (4 k-points, spin-polarised, cell with vacuum): from 32 min (48 atoms) to 98 min (72 atoms) on 16 vCPUs (AMD EPYC), summing to 3.6 h.", "Together these used 71 vCPU-hours.", "These runs were for 3 cuts of its faces together."]}}